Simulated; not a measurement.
{"formula": "Mg2Zn3Ga8", "space_group": "C2/m", "property": "optical response and colour of a metal", "method": {"name": "r²SCAN", "program": "dft", "known_error": "In our tests on 21 metals, its reflectance near 633 nm missed the measured one by 4 percentage points in the median, but by 19 to 28 in copper, TiN and AuAl₂, and in an earlier test by 38 in VN."}, "notes": ["The spectrum is that of independent particles, without local fields or spin–orbit coupling. The free electrons' damping isn't calculated, but taken as 0.1 eV. The transitions between bands are smeared by 0.1 eV, and their lifetimes, which would smooth peaks and dips, are left out.", "A reflectance is a flat surface's at normal incidence, and the colour is that of its mirror reflection in daylight. They and ε are means over polarisations. The film is free-standing and has that mean ε, and the sunlight is AM1.5G. The sphere is far smaller than the wavelength, and a value for a range is a mean over photon energy.", "The lowest plasmon is taken as the first energy at which ε₁ rises through zero with an ε₂ under 2, or under 5 if that zero is sharp. The strongest peak of energy loss can lie far higher. Over 8 eV ε₁ often grazes zero, so the plasmon can be many eV wide, and another zero could have counted. Its energy hasn't been tested against measurement."], "structure": {"cell": {"a": 8.445, "b": 8.765, "c": 7.267, "beta": 117.04}, "sites": [["Mg", "4i", 0.2848, 0, 0.8211], ["Zn", "2a", 0, 0, 0], ["Zn", "4h", 0, 0.2256, 0.5], ["Ga", "4i", 0.1487, 0, 0.391], ["Ga", "4i", 0.4062, 0, 0.2965], ["Ga", "8j", 0.0816, 0.2527, 0.8847]], "relaxed_in": "r²SCAN", "starting_structure": "a calculated one from the Alexandria database"}, "values": {"unscreened_plasma_energy_of_free_electrons_eV": 4.69, "least_unscreened_plasma_energy_over_polarisations_eV": 4.03, "polarisation_of_plasmon_and_onset": "in the direction in which the crystal conducts best", "lowest_plasmon_eV": 13.38, "interband_onset_eV": null, "reflectance_percent": {"450 nm": 75, "550 nm": 74, "633 nm": 73, "650 nm": 72}, "permittivity_at_633_nm": {"ε1": -17, "ε2": 45}, "interband_ε2": {"0.5 eV": 103, "0.75 eV": 81, "1 eV": 66, "1.25 eV": 62, "1.5 eV": 55, "2 eV": 44, "3 eV": 16, "5 eV": 3.2}, "plasmonic_quality_−ε1/ε2_at_633_nm": 0.37, "colour_CIELAB": {"L*": 89, "a*": 0, "b*": -1, "C*": 1}, "sunlight_absorbed_by_an_opaque_piece_percent": 27, "daylight_through_a_10_nm_film_percent": 9, "width_of_hyperbolic_range_eV": 0.0, "absorption_of_a_small_sphere_in_water_um2_per_um3": {"400 to 700 nm": 7.0, "700 to 1350 nm": 2.4}, "mean_interband_ε2_from_800_to_2500_nm": 71}, "ground_state": {"method": "r²SCAN", "program": "dft", "energy_above_hull_meV_per_atom": 81, "magnetic_order": "none"}, "notes_on_the_results": {"notes": ["The free electrons' plasma energy is 4.69 eV (5.4 along b, 4.6 nearly perpendicular to the bc plane and 4.0 at 5° from c). The plasmon is given for light polarised in the direction in which the crystal conducts best. With the transitions between bands, the lowest plasmon lies at 13.38 eV, where that polarisation's ε₁ rises through zero and ε₂, with the free electrons' part, is 0.21.", "For light polarised in the direction in which the crystal conducts best, the ε₂ of the transitions between bands is already over 1 at 0.3 eV, the lowest energy that is looked at, so no onset is given. A clear window, in which it stays under 1 just above the plasmon, is looked for only where the plasmon lies under 5 eV.", "At 633 nm, depending on the polarisation, the reflectance runs from 71 to 74%, a contrast of 3 points.", "The absorption of a small sphere of it in water has no strong, clear peak between 0.5 and 5 eV, but rises to 59 μm² per μm³ by 5 eV. The sphere's plasmon needs ε₁ near −3.5 and a small ε₂.", "From 0.43 eV to 1.55 eV, ε₁ is negative for one polarisation and positive for another. But to count as hyperbolic it has to be larger in size than ε₂ in both, and no such range is 0.05 eV wide. Within that stretch it comes nearest at 1.12 eV, where ε is −26 + 68i along b and 23 + 59i at 9° from c."]}, "run_times": {"this_property": ["r²SCAN single point with independent-particle optics (13 atoms, 240 k-points, 120-point k-mesh for the optics, 152 bands, k·p interpolation between the k-points): 2.2 min on 16 vCPUs (Intel Xeon)."]}}